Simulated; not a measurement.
{"formula": "AgVTeO5", "space_group": "P2_1/c", "property": "band gap under pressure", "method": {"name": "r²SCAN, from cells of slightly less and more volume with the shape and atoms relaxed, at 0 K", "program": "dft", "known_error": "In our tests of r²SCAN on nine mostly stiff crystals without moments, the gap's dE/d ln V was on average 1.0 eV from the measured one and its dE/dP 7 meV per GPa, though a soft crystal's error per GPa can be many times that."}, "notes": ["The slopes leave out spin–orbit coupling, which can change them.", "The remaining notes are on the crystal's structure and ground state.", "r²SCAN puts Cu's and Ag's filled d levels too high, so such a compound's gap is typically 0.8 to 1.5 eV too narrow, and can close."], "structure": {"cell": {"a": 5.73, "b": 11.64, "c": 6.83, "beta": 102.21}, "sites": [["Ag", "4e", 0.1982, 0.2181, 0.1971], ["V", "4e", 0.3199, 0.6221, 0.5854], ["Te", "4e", 0.2436, 0.5602, 0.101], ["O", "4e", 0.1246, 0.0895, 0.5164], ["O", "4e", 0.1367, 0.7113, 0.6685], ["O", "4e", 0.1601, 0.5503, 0.3593], ["O", "4e", 0.4363, 0.5216, 0.7762], ["O", "4e", 0.4605, 0.1963, 0.9761]], "relaxed_in": "r²SCAN", "starting_structure": "a calculated one from the Materials Project"}, "values": {"gap_slope_with_pressure_meV_per_GPa": -39.4, "gap_slope_with_log_volume_eV": 1.64, "least_direct_gap_slope_with_log_volume_eV": 1.31, "hydrostatic_bulk_modulus_GPa": 41.7}, "ground_state": {"method": "r²SCAN", "program": "dft", "energy_above_hull_meV_per_atom": 0, "band_gap_eV": 2.64, "band_gap_with_spin_orbit_eV": 2.6, "magnetic_order": "none"}, "notes_on_the_results": {"notes": ["With 2% less and more volume (steps of 0.02 in ln V), and the shape and atoms relaxed, the pressure changes by +0.92 and −0.75 GPa, which is a bulk modulus of 41.7 GPa. Each 1% of volume changes a by 0.18%, b by 0.69% and c by 0.17%, and the angles too.", "The r²SCAN gap changes by −32 meV when squeezed and by +33 meV when stretched, so dE/d ln V is 1.64 eV and dE/dP is −39.4 meV per GPa.", "The least direct gap changes by −26 meV when squeezed and by +26 meV when stretched, so its dE/d ln V is 1.31 eV and its dE/dP is −31.4 meV per GPa."]}, "run_times": {"this_property": ["r²SCAN relaxation in a fixed cell, 9 runs (32 atoms, 108 k-points): from 54 s (5 steps) to 97 s (8 steps) on 16 vCPUs (AMD EPYC), summing to 10 min.", "r²SCAN single point with band energies, 3 runs (32 atoms, 24 k-points): from 15 s to 25 s (both of those: bands at 31 k-points) on 16 vCPUs, summing to 60 s.", "Together these used 3.0 vCPU-hours."]}}